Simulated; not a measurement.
{"formula": "C13H14N6O6", "space_group": "P-1", "property": "relaxed structure and formation energy", "method": {"name": "r²SCAN+rVV10", "program": "dft", "known_error": "On molecular and organic crystals with hydrogen in our tests, none with a Hubbard U, it put 14 formation energies 0.1 eV per atom below their measured enthalpies, and made volumes 5% too small, on average. Its competing phases and elements may have used any of our builds. Put on one zero, their energies agreed within 0.13 meV per atom in nine of ten, but about one magnetic run in fifty ended in another state."}, "notes": ["A learned potential took the relaxation's first steps, and DFT finished it. No distortion of lower symmetry was looked for, except any that an order of spins or orbitals brings, so the crystal may be unstable against one.", "The hull is built from a list of measured and predicted phases of these elements, in the same method. Most of those were relaxed by a learned potential and then loosely by DFT, which in a few left the potential's cell as it was.", "The formation energy leaves out zero-point energy, which matters with so much hydrogen, and in our tests those of compounds rich in N–H bonds lay 0.06 to 0.19 eV per atom below their measured enthalpies.", "The cohesive energy is relative to free atoms, and not to free molecules.", "An organic compound can lie far above the hull and still keep, since its bonds change only over high barriers.", "The groups are judged by their atoms' distances, and leave out bonds to metals.", "A label such as C1 counts that element's sites, in the structure's order.", "The formation energy is relative to graphite, H₂ molecules, O₂ molecules and N₂ molecules.", "Our list of phases has no other structure of this formula, so none was compared.", "In a crystal of molecules, the gap in r²SCAN+rVV10 was typically 35 to 45% narrower than by G₀W₀ in our tests."], "structure": {"cell": {"a": 7.24, "b": 7.844, "c": 13.664, "alpha": 79.85, "beta": 77.64, "gamma": 67.02}, "sites": [["C", "2i", 0.005, 0.2579, 0.4032], ["C", "2i", 0.0614, 0.2565, 0.6916], ["C", "2i", 0.0801, 0.7173, 0.2217], ["C", "2i", 0.0785, 0.9901, 0.7772], ["C", "2i", 0.0916, 0.4075, 0.6258], ["C", "2i", 0.1861, 0.3885, 0.2566], ["C", "2i", 0.1969, 0.1624, 0.9833], ["C", "2i", 0.2888, 0.2445, 0.8909], ["C", "2i", 0.3358, 0.9672, 0.6211], ["C", "2i", 0.3444, 0.521, 0.1013], ["C", "2i", 0.4178, 0.6667, 0.3507], ["C", "2i", 0.4425, 0.1727, 0.8126], ["C", "2i", 0.4473, 0.3303, 0.7465], ["H", "2i", 0.0237, 0.2537, 0.4806], ["H", "2i", 0.1, 0.5297, 0.9103], ["H", "2i", 0.1135, 0.1331, 0.3706], ["H", "2i", 0.1282, 0.8416, 0.7975], ["H", "2i", 0.1508, 0.7282, 0.5968], ["H", "2i", 0.1953, 0.9397, 0.0654], ["H", "2i", 0.2617, 0.5404, 0.0396], ["H", "2i", 0.2903, 0.9848, 0.5477], ["H", "2i", 0.3398, 0.4943, 0.4545], ["H", "2i", 0.3894, 0.8204, 0.6492], ["H", "2i", 0.4143, 0.6249, 0.0886], ["H", "2i", 0.4591, 0.3815, 0.1061], ["H", "2i", 0.456, 0.0213, 0.6147], ["H", "2i", 0.463, 0.971, 0.196], ["O", "2i", 0.0548, 0.2614, 0.0404], ["O", "2i", 0.2213, 0.3937, 0.5493], ["O", "2i", 0.2737, 0.9809, 0.9986], ["O", "2i", 0.2914, 0.2321, 0.2338], ["O", "2i", 0.3033, 0.8077, 0.3888], ["O", "2i", 0.4341, 0.4952, 0.39], ["N", "2i", 0.0397, 0.4198, 0.3435], ["N", "2i", 0.0707, 0.8824, 0.1683], ["N", "2i", 0.1626, 0.0663, 0.693], ["N", "2i", 0.2051, 0.5445, 0.1963], ["N", "2i", 0.2138, 0.4326, 0.8681], ["N", "2i", 0.3073, 0.4884, 0.7817]], "relaxed_in": "r²SCAN+rVV10", "before_relaxation": {"source": "a measured one from the Crystallography Open Database", "space_group": "P-1", "cell": {"a": 7.414, "b": 7.869, "c": 13.998, "alpha": 79.2, "beta": 76.45, "gamma": 67.1}, "sites": [["C", "2i", 0.0125, 0.2533, 0.4046], ["C", "2i", 0.0635, 0.2592, 0.6951], ["C", "2i", 0.0768, 0.715, 0.2193], ["C", "2i", 0.0787, 0.9928, 0.7803], ["C", "2i", 0.0915, 0.4108, 0.6282], ["C", "2i", 0.1838, 0.3871, 0.2563], ["C", "2i", 0.1974, 0.1639, 0.9823], ["C", "2i", 0.2891, 0.2472, 0.8902], ["C", "2i", 0.3335, 0.9696, 0.6253], ["C", "2i", 0.3408, 0.518, 0.1013], ["C", "2i", 0.4185, 0.6608, 0.349], ["C", "2i", 0.4417, 0.1762, 0.813], ["C", "2i", 0.4466, 0.3348, 0.7473], ["H", "2i", 0.0393, 0.2493, 0.4765], ["H", "2i", 0.1041, 0.5221, 0.9121], ["H", "2i", 0.1144, 0.1312, 0.3725], ["H", "2i", 0.1241, 0.8458, 0.8019], ["H", "2i", 0.1354, 0.74, 0.5903], ["H", "2i", 0.1949, 0.9461, 0.0648], ["H", "2i", 0.2613, 0.5489, 0.0424], ["H", "2i", 0.2892, 0.9904, 0.5544], ["H", "2i", 0.3437, 0.49, 0.4514], ["H", "2i", 0.3856, 0.8226, 0.6509], ["H", "2i", 0.4207, 0.6096, 0.0911], ["H", "2i", 0.4412, 0.3802, 0.102], ["H", "2i", 0.4514, 0.0216, 0.618], ["H", "2i", 0.4656, 0.9658, 0.195], ["O", "2i", 0.0578, 0.2624, 0.0384], ["O", "2i", 0.2184, 0.3965, 0.5518], ["O", "2i", 0.2728, 0.9832, 0.9977], ["O", "2i", 0.29, 0.2307, 0.2358], ["O", "2i", 0.3065, 0.8007, 0.3865], ["O", "2i", 0.4328, 0.4898, 0.388], ["N", "2i", 0.0393, 0.4172, 0.3425], ["N", "2i", 0.0691, 0.88, 0.1659], ["N", "2i", 0.1627, 0.0691, 0.6968], ["N", "2i", 0.201, 0.542, 0.1949], ["N", "2i", 0.2148, 0.4349, 0.8678], ["N", "2i", 0.3081, 0.492, 0.7817]]}}, "values": {"formation_energy_eV_per_atom": -0.376, "energy_above_hull_meV_per_atom": 183, "cohesive_energy_eV_per_atom": 4.96, "band_gap_eV": 3.25, "gap_is_direct": false, "least_direct_gap_eV": 3.26, "density_g_per_cm3": 1.68, "volume_Å3_per_atom": 8.9, "magnetic_order": "none", "covalent_groups_of_non_metals_per_formula_unit": {"C8H10N4O2": 1, "C5H4N2O4": 1}, "dimensions_of_bonding": 0, "is_polar": false, "nearest_neighbours_Å": {"H–O": 0.99, "H–N": 1.03, "C–H": 1.08, "C–O": 1.22, "N–N": 1.32, "C–N": 1.34}, "neighbours": {"C1, C9 and C10": "3 H at 1.08 to 1.09 Å and 1 N at 1.45 to 1.46 Å", "C2, C8 and C13": "2 C at 1.38 to 1.47 Å and 1 N at 1.35 to 1.38 Å", "C3": "2 N at 1.35 and 1.36 Å and 1 C at 1.38 Å", "C4": "1 H at 1.08 Å and 2 N at 1.34 Å (N–C–N 113°)", "C5": "1 O at 1.24 Å, 1 N at 1.39 Å and 1 C at 1.41 Å", "C6": "1 O at 1.22 Å and 2 N at 1.39 and 1.40 Å", "C7 and C11": "2 O at 1.22 to 1.33 Å (124 to 125° apart) and 1 C at 1.46 to 1.47 Å", "C12": "1 H at 1.08 Å and 2 C at 1.38 and 1.40 Å (C–C–C 104°)", "H1, H3, H4, H5, H7, H8, H10, H11, H12, H13 and H14": "1 C at 1.08 to 1.09 Å", "H2": "1 N at 1.03 Å, facing 1 O at 1.74 Å (N–H···O 162°)", "H6": "1 O at 1.04 Å, facing 1 N at 1.60 Å (O–H···N 178°)", "H9": "1 O at 0.99 Å, facing 1 O at 1.65 Å (O–H···O 154°)", "O1, O2, O4 and O5": "1 C at 1.22 to 1.24 Å", "O3 and O6": "1 H at 0.99 to 1.04 Å and 1 C at 1.31 to 1.33 Å", "N1 and N4": "3 C at 1.36 to 1.46 Å", "N2": "2 C at 1.34 and 1.35 Å (104° apart)", "N3": "3 C (1 at 1.34, 1 at 1.38 and 1 at 1.46 Å)", "N5": "1 H at 1.03 Å, 1 N at 1.32 Å and 1 C at 1.36 Å (N–N–C 113°)", "N6": "1 N at 1.32 Å and 1 C at 1.35 Å (N–N–C 105°)"}, "lowest_mixture_of_other_formulas": [{"formula": "NH4CH2O2N", "space_group": "Ibam", "share_of_atoms": 0.423, "formation_energy_eV_per_atom": -0.731, "structure_is_from": "the Materials Project"}, {"formula": "C", "share_of_atoms": 0.269}, {"formula": "NH4HCO3", "space_group": "Pccn", "share_of_atoms": 0.256, "formation_energy_eV_per_atom": -0.965, "structure_is_from": "the Materials Project"}, {"formula": "N2", "space_group": "P4_2/mnm", "share_of_atoms": 0.051, "formation_energy_eV_per_atom": -0.047, "structure_is_from": "the Materials Project"}], "energy_above_that_mixture_meV_per_atom": 183}, "measured": ["Measured at 100 K: a = 7.414 Å, b = 7.869 Å, c = 13.998 Å, α = 79.20°, β = 76.45° and γ = 67.10° (Sarkar et al., The journal of physical chemistry letters, 2019; COD 8000333). The relaxed volume is 4.5% smaller. In the measured cell, the relaxed fractional coordinates put every atom but H within 0.07 Å of its measured place, and every H within 0.17 Å. A measured place of H is often rough, above all where it was found with X-rays, which hardly see H and put it too near the atom that it is bonded to."], "notes_on_the_results": {"notes": ["The strongest bonds, judged by their lengths, form separate C₈H₁₀O₂N₄ and C₅H₄O₄N₂ groups, and the shortest contact between those is H–N at 1.60 Å. Between atoms other than H it is O–O at 2.58 Å.", "No moments survive from a start with parallel spins.", "The band gap is indirect, from the zone-boundary point k = (0, 0.5, 0.5) to a point near k = (0.17, 0.3, 0). The least direct gap lies at the zone-boundary point k = (0, 0.5, 0.5). Here k is in the reciprocal axes of the conventional cell."]}, "run_times": {"relaxation_and_ground_state": ["The learned potential PET-MAD, first guess at the structure, which DFT may not use (78 atoms): 50 s on 4 vCPUs (AMD EPYC).", "r²SCAN+rVV10 single point (78 atoms, 18 k-points, spin-polarised): 22 s on 16 vCPUs (Intel Xeon).", "r²SCAN+rVV10 relaxation, 3 runs (78 atoms): from 15 s (18 k-points, 2 steps) to 74 s (18 k-points, 15 steps) on 16 vCPUs (Intel Xeon), summing to 2.0 min.", "r²SCAN+rVV10 single point with band energies, 2 runs (78 atoms, 18 k-points): 20 s (bands at 52 k-points) and 75 s (bands at 96 k-points) on 16 vCPUs.", "Together these used 67 vCPU-minutes."]}}